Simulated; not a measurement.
{"formula": "CsPaCl5", "space_group": "C2/c", "property": "phonon spectrum", "method": {"name": "harmonic phonons by finite displacements in r²SCAN+rVV10", "program": "Our DFT code for the forces and phonopy 4.13 for the interpolation, with our own scripts for the force constants and sums", "known_error": "In our tests of r²SCAN, 11 of 136 crystals with a measured structure had an imaginary mode, and in 7 crystals whose lowest mode was at 20i to 73i cm⁻¹, VASP's lay within 9 cm⁻¹ of it."}, "notes": ["The force constants are from frozen waves at 6 distinct wavevectors, on a superlattice that is at least 14 Å across.", "The LO–TO splitting is from Born charges and ε∞ found by perturbation theory in our DFT code with PBEsol+U, on the crystal as relaxed in PBEsol+U, with a U of 4 eV on Pa, so the longitudinal modes and the highest frequency are less sure than the rest.", "The optical frequencies at Γ are without the shift of the longitudinal modes.", "The zone's boundary is listed only where a wave doubles the cell.", "The dispersion's lines are in the reciprocal axes of the conventional cell, and run from Γ up to the wave that doubles the primitive cell. A point with * is interpolated, which is least sure for the lowest branches, and can make a real mode imaginary. At ζ = 0 the longitudinal modes have their shift for that direction. A mode with * that lies below the lowest calculated one may be the interpolation's own error.", "A negative frequency is an imaginary one.", "Wavevectors q are in the reciprocal axes of the conventional cell.", "The vibrations are calculated without spin–orbit coupling, which can shift them with such heavy atoms.", "The remaining notes are on the crystal's structure and ground state.", "Few compounds of Pa have been made, so a missing competing phase is likelier than usual.", "A partly filled 5f shell has several states in r²SCAN, and a calculation can end in one that is up to 0.1 eV per atom above the lowest, with another gap and another ranking of the magnetic orders.", "r²SCAN puts the filled 5f levels of protactinium too high and the empty ones too low, so the real gap may be much wider than r²SCAN's, as it was by 1.5 to 2 eV in our tests of three dioxides.", "With spin–orbit coupling a gap in r²SCAN+rVV10 is usually too narrow, so it needn't be nearer the real one than the gap without.", "r²SCAN+rVV10 can choose the wrong magnetic order, or give one to a crystal that really has none."], "caution": "Some of these results are doubtful; see the notes after them.", "structure": {"cell": {"a": 12.01, "b": 7.523, "c": 11.185, "beta": 115.84}, "sites": [["Cs", "4e", 0, 0.503, 0.25], ["Pa", "4a", 0, 0, 0], ["Cl", "4e", 0, 0.0191, 0.25], ["Cl", "8f", 0.1376, 0.2839, 0.0576], ["Cl", "8f", 0.1865, 0.213, 0.6059]], "relaxed_in": "r²SCAN+rVV10", "starting_structure": "a calculated one from the Alexandria database"}, "values": {"has_imaginary_modes": true, "most_imaginary_frequency_cm-1": -15, "most_imaginary_at": "q = (1, 0, 0)", "highest_frequency_cm-1": 331, "optical_frequencies_at_gamma_cm-1": [14, 31, 35, 38, 38, 41, 51, 51, 55, 61, 62, 63, 72, 76, 80, 81, 90, 97, 98, 106, 113, 116, 122, 127, 128, 129, 134, 136, 137, 206, 248, 264, 274, 275, 275, 291, 298, 317, 320], "highest_longitudinal_frequency_at_gamma_cm-1": 331, "frequencies_at_zone_boundary_cm-1": {"q = (1, 0, 0)": [-15, -6, 11, 22, 29, 29, 31, 40, 45, 48, 49, 52, 58, 66, 70, 77, 84, 86, 91, 92, 93, 101, 106, 109, 120, 120, 121, 129, 130, 132, 133, 136, 207, 247, 255, 267, 284, 289, 306, 314, 316, 320], "q = (1, 0, 1/2)": [-8, -8, 17, 17, 26, 26, 37, 37, 53, 53, 56, 56, 61, 61, 79, 79, 85, 85, 86, 86, 102, 102, 106, 106, 118, 118, 121, 121, 126, 126, 139, 139, 230, 230, 260, 260, 290, 290, 310, 310, 318, 318], "q = (0, 0, 1/2)": [-6, -6, 22, 22, 24, 24, 37, 37, 53, 53, 58, 58, 65, 65, 71, 71, 82, 82, 90, 90, 97, 97, 106, 106, 117, 117, 128, 128, 132, 132, 136, 136, 246, 246, 267, 267, 281, 281, 300, 300, 319, 319], "q = (1/2, 1/2, 1/2)": [16, 16, 20, 27, 32, 36, 39, 43, 51, 51, 55, 59, 62, 68, 69, 79, 82, 83, 89, 91, 93, 99, 104, 109, 112, 119, 120, 123, 128, 134, 135, 139, 229, 230, 269, 270, 285, 289, 303, 314, 317, 317], "q = (1/2, 1/2, 0)": [18, 20, 27, 30, 32, 33, 37, 40, 43, 47, 54, 57, 58, 64, 67, 75, 76, 80, 84, 92, 94, 100, 110, 112, 120, 121, 125, 125, 130, 132, 135, 136, 207, 243, 272, 275, 278, 285, 299, 314, 319, 320]}, "dispersion_cm-1": {"(ζ, 0, 0)": {"ζ = 0": [0, 0, 0, 14, 35, 35, 38, 40, 41, 51, 51, 55, 61, 62, 63, 72, 78, 80, 81, 92, 98, 106, 112, 113, 116, 122, 127, 128, 129, 134, 136, 137, 206, 248, 264, 274, 275, 282, 298, 317, 320, 331], "ζ = 1/2*": [-19, 7, 22, 22, 27, 28, 33, 35, 41, 49, 52, 55, 59, 67, 67, 76, 76, 79, 86, 97, 99, 101, 104, 113, 116, 120, 126, 127, 131, 133, 136, 138, 205, 249, 260, 266, 283, 287, 300, 316, 319, 322], "ζ = 7/12*": [-19, 4, 19, 23, 27, 30, 32, 35, 41, 49, 52, 55, 59, 67, 68, 77, 77, 79, 88, 96, 99, 100, 107, 111, 115, 120, 127, 127, 131, 132, 135, 137, 205, 249, 259, 266, 284, 288, 301, 316, 319, 320], "ζ = 1": [-15, -6, 11, 22, 29, 29, 31, 40, 45, 48, 49, 52, 58, 66, 70, 77, 84, 86, 91, 92, 93, 101, 106, 109, 120, 120, 121, 129, 130, 132, 133, 136, 207, 247, 255, 267, 284, 289, 306, 314, 316, 320]}, "(0, ζ, 0)": {"ζ = 0": [0, 0, 0, 14, 31, 35, 38, 38, 41, 51, 51, 55, 61, 63, 65, 72, 76, 80, 85, 90, 97, 98, 106, 113, 122, 126, 127, 128, 129, 136, 137, 137, 206, 248, 264, 275, 275, 291, 298, 317, 319, 320], "ζ = 1/2*": [12, 24, 27, 30, 35, 36, 39, 41, 43, 46, 54, 56, 58, 61, 63, 75, 79, 80, 87, 88, 99, 102, 104, 108, 123, 124, 125, 128, 131, 131, 133, 135, 208, 243, 263, 274, 284, 291, 303, 311, 317, 320], "ζ = 1": [-15, -6, 11, 22, 29, 29, 31, 40, 45, 48, 49, 52, 58, 66, 70, 77, 84, 86, 91, 92, 93, 101, 106, 109, 120, 120, 121, 129, 130, 132, 133, 136, 207, 247, 255, 267, 284, 289, 306, 314, 316, 320]}, "(0, 0, ζ)": {"ζ = 0": [0, 0, 0, 14, 31, 35, 38, 38, 41, 51, 51, 55, 61, 62, 68, 72, 80, 81, 82, 91, 98, 106, 112, 113, 116, 122, 127, 129, 130, 134, 136, 137, 248, 249, 264, 274, 275, 280, 298, 308, 317, 320], "ζ = 1/4*": [-4, 11, 11, 22, 30, 31, 34, 37, 42, 53, 57, 58, 60, 67, 68, 70, 80, 81, 86, 91, 98, 100, 110, 111, 117, 120, 128, 128, 132, 133, 136, 136, 247, 247, 264, 270, 278, 280, 298, 305, 318, 319], "ζ = 3/8*": [-9, 10, 16, 21, 27, 28, 36, 37, 48, 55, 55, 61, 63, 66, 70, 71, 81, 81, 87, 94, 95, 98, 107, 108, 117, 118, 128, 128, 132, 132, 136, 136, 246, 246, 265, 268, 280, 281, 299, 302, 318, 319], "ζ = 1/2": [-6, -6, 22, 22, 24, 24, 37, 37, 53, 53, 58, 58, 65, 65, 71, 71, 82, 82, 90, 90, 97, 97, 106, 106, 117, 117, 128, 128, 132, 132, 136, 136, 246, 246, 267, 267, 281, 281, 300, 300, 319, 319]}}, "density_of_states": {"bin_width_cm-1": 20, "percent_of_modes": [4, 12, 12, 10, 11, 10, 16, 0, 0, 0, 1, 2, 2, 5, 5, 8, 0], "percent_imaginary": 0.9}, "mean_frequency_cm-1": null, "zero_point_energy_meV_per_atom": null, "vibrational_entropy_J_per_K_mol_atoms": null, "isochoric_heat_capacity_J_per_K_mol_atoms": null}, "ground_state": {"method": "r²SCAN+rVV10", "program": "our DFT code", "energy_above_hull_meV_per_atom": 69, "magnetic_order": "antiferromagnetic", "kind_of_order_is_decided_in_this_method": false}, "notes_on_the_results": {"notes": ["There are imaginary modes at 3 of the 6 wavevectors that were calculated. The lowest calculated mode is 15i cm⁻¹ at the zone-boundary point q = (1, 0, 0). It has 47% of its kinetic energy on Pa, 36% on Cl and 16% on Cs, and moves the atoms mostly along b. So the crystal would probably distort at 0 K, unless zero-point motion prevents it. Heat can make such a structure stable, which harmonic phonons can't show.", "The sums over the modes don't count as values, since they need every mode to be real. With every imaginary mode, which is 0.9% of all, taken as a real one of the same size, the sums over the zone give a mean frequency of 126 cm⁻¹, a zero-point energy of 23.4 meV per atom, and at 298 K an entropy of 46.1 and a heat capacity of 23.8 J/(K·mol of atoms). The lowest gap in the spectrum runs from 139 to 205 cm⁻¹.", "The forces are those of its calculated antiferromagnetic order at 0 K.", "The remaining notes are on the crystal's structure and ground state.", "The crystal's relaxation moved far from the starting structure.", "The ground state's moments on protactinium are the spins alone, without the orbital moments that spin–orbit coupling brings. The real moments on protactinium, and their order, may be quite different, or they may vanish.", "The magnetic order is undecided, since the lowest states are too close to rank with confidence.", "The gap depends on the order: in r²SCAN+rVV10 and on the same k-points, another state, with a net moment of 1.0 μB per formula unit, has a gap that is 0.14 eV narrower."]}, "run_times": {"this_property": ["Our DFT code, r²SCAN+rVV10 single point, 108 runs (spin-polarised): from 2.6 min (14 atoms, 72 k-points) to 17 min (28 atoms, 36 k-points) on 16 vCPUs, summing to 17 h.", "Our DFT code, PBEsol+U single point, 4 runs (14 atoms, spin-polarised): from 10 s (12 k-points, light settings) to 65 s (24 k-points) on 4 vCPUs, summing to 2.5 min.", "Our DFT code, PBEsol+U search for the lowest filling of the orbitals, 2 runs (14 atoms, spin-polarised, light settings): 13 s (6 k-points) and 50 s (9 k-points) on 4 vCPUs.", "Our DFT code, PBEsol+U relaxation, 3 runs (14 atoms, spin-polarised): from 2.0 min (18 k-points, 11 steps) to 4.9 min (24 k-points, 21 steps) on 16 vCPUs (Intel Xeon), summing to 9.2 min.", "Our DFT code, PBEsol+U single point with band energies, 2 runs (14 atoms, 80 k-points, spin-polarised): 30 s (bands at 77 k-points) and 87 s (bands at 82 k-points) on 16 vCPUs.", "Our DFT code, PBEsol+U DFPT permittivity and Born charges with their ground state (14 atoms, 18 k-points, 32-point k-mesh for the field's response in a reduced basis, 144-point k-mesh for the sum of the electric susceptibility, spin-polarised): 1.8 min on 16 vCPUs (AMD EPYC).", "phonopy, phonon spectrum and thermal properties from given force constants (14 atoms): 6 s on 4 vCPUs (AMD EPYC).", "phonopy, phonon density of states from given force constants (14 atoms): 4 s on 4 vCPUs (AMD EPYC).", "phonopy, phonon dispersion from given force constants (14 atoms): 3 s on 4 vCPUs (AMD EPYC).", "Together these used 282 vCPU-hours."]}}